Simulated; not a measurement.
{"material": "amorphous Ge₀.₇B₀.₃O₁.₈₅ on Si", "family": "amorphous insulators on silicon, germanium and other cubic channels", "design": {"channel": "Si", "host": "Ge", "guest": "B", "share": 0.3, "nitrogen": 0}, "what": "one periodic stack of amorphous Ge₀.₇B₀.₃O₁.₈₅ and Si(001), with two interfaces", "formula": "B14Ge32O101Si88", "method": "A stack is periodic, with two abrupt interfaces on Si(001), and has no native oxide, interlayer, hydrogen or fixed charge. The insulator has just enough extra anions to take the electrons of the faces' cut bonds. The insulator was melted and quenched between the faces by the learned potential PET-MAD, with every mass set to 25 u, under restraints that keep the channel whole, its back bonds free of anions, the anions apart and the film unpolarised. Then r²SCAN relaxed it for up to about eight steps at one k-point, with the channel's inner planes held, and lined up the two sides by the potentials at their atoms. The insulator's edges are medians over 6 cells of the glass alone, which PET-MAD quenched and r²SCAN relaxed. They are from PBE0 with 1/ε∞ of exact exchange, in one snapshot of PET-MAD's zero-point and 300 K vibrations. The channel's edges are HSE06's at r²SCAN's lattice, with the valence edge raised as spin–orbit coupling raises r²SCAN's. The code is our DFT code, but for the channel's lattice and spin–orbit shift and the glass's ε∞, which are VASP's.", "check_against_measurements": {"summary": "This method failed its check, against internal photoemission from one group on 12 channels and photoemission from seven groups on silicon. Between channels, a change in the insulator's conduction edge over the channel's valence edge was 0.68 eV off (root mean square), where 0.5 was allowed and predicting no change gives 0.70. A change of insulator was 0.69 eV off for electrons, against 0.64, and 0.87 for holes, against 0.92. Without silica, both were about twice as far off as predicting no change. Against internal photoemission, the conduction edges of insulators other than silica lay 0.5 eV too low on silicon, on average, and 0.5 eV too high on germanium. Barriers for holes were 0.7 eV too high on average, and Al₂O₃'s and HfO₂'s on silicon 0.9 to 2.3 eV too high. Nine of the alloy channels weren't compared, SiGe among them. The channel's gap, which the barrier for electrons subtracts, is unchecked, as are the density, the permittivity and the bonds.", "properties": {}}, "caveats": ["The potential feels no long-range field, and it sets where the ions near the interface end up, and so the interface's dipole. Melting eight pairs again in r²SCAN moved their mean barriers by up to 0.7 eV, and the standard errors leave that out.", "A stack has a gap if r²SCAN gives it over 0.3 eV at its one k-point. The others are averaged in, and the mean is unsound if they are the majority.", "By our own rule, a cell is partly crystallised if its cations' strongest Bragg peak is over half a perfect crystal's. Glassy ones have 0.15 to 0.4 of it, and some lie between.", "The hybrid's gaps of these glasses can miss those of real films by about 2 eV either way. Silica's is 9.9 eV against a measured 8.9 (Afanas'ev and Stesmans, 2000)."], "this_stack": {"electron_barrier_ev": null, "hole_barrier_ev": null, "r2scan_gap_at_one_k_point_ev": 0.071}, "mean_of_all_stacks": {"electron_barrier_ev": null, "hole_barrier_ev": null, "percent_with_a_gap": 20.0}, "partly_crystallised": false, "strongest_bragg_peak_of_the_cations": 0.278, "mean_atom_of_the_channel_faces": {"bonds_to_insulator_anions": 2.125, "bonds_to_insulator_cations": 0.0, "bonds_along_the_face": 0.0, "share_with_under_four_bonds": 0.0}, "largest_force_left_ev_angstrom": 0.128, "quench_ps": 14.7, "structure_from_learned_potential": {"lattice_angstrom": [[10.88, 0.0, 0.0], [0.0, 10.88, 0.0], [0.0, 0.0, 34.069]], "sites_fractional": [["Si", 0.0127, 0.0141, 0.3974], ["Si", 0.225, 0.2191, 0.4061], ["Si", 0.0285, 0.5384, 0.3966], ["Si", 0.2601, 0.6936, 0.4135], ["Si", 0.5188, 0.0235, 0.3997], ["Si", 0.7249, 0.2276, 0.4029], ["Si", 0.5186, 0.5141, 0.3889], ["Si", 0.7264, 0.7229, 0.3983], ["Si", 0.1309, 0.3762, 0.3641], ["Si", 0.3721, 0.1278, 0.362], ["Si", 0.1138, 0.884, 0.3545], ["Si", 0.3665, 0.6247, 0.3574], ["Si", 0.6302, 0.3647, 0.3574], ["Si", 0.8706, 0.1271, 0.3608], ["Si", 0.6268, 0.879, 0.3613], ["Si", 0.8752, 0.6266, 0.3584], ["Si", 0.0005, 0.254, 0.3219], ["Si", 0.2531, 0.0015, 0.3198], ["Si", 0.9973, 0.7496, 0.3181], ["Si", 0.247, 0.4951, 0.3194], ["Si", 0.4961, 0.2473, 0.3195], ["Si", 0.7508, 0.0003, 0.32], ["Si", 0.4987, 0.754, 0.3205], ["Si", 0.7522, 0.4972, 0.319], ["Si", 0.125, 0.125, 0.2794], ["Si", 0.375, 0.375, 0.2794], ["Si", 0.125, 0.625, 0.2794], ["Si", 0.375, 0.875, 0.2794], ["Si", 0.625, 0.125, 0.2794], ["Si", 0.875, 0.375, 0.2794], ["Si", 0.625, 0.625, 0.2794], ["Si", 0.875, 0.875, 0.2794], ["Si", 0.0, 0.0, 0.2395], ["Si", 0.25, 0.25, 0.2395], ["Si", 0.0, 0.5, 0.2395], ["Si", 0.25, 0.75, 0.2395], ["Si", 0.5, 0.0, 0.2395], ["Si", 0.75, 0.25, 0.2395], ["Si", 0.5, 0.5, 0.2395], ["Si", 0.75, 0.75, 0.2395], ["Si", 0.125, 0.375, 0.1996], ["Si", 0.375, 0.125, 0.1996], ["Si", 0.125, 0.875, 0.1996], ["Si", 0.375, 0.625, 0.1996], ["Si", 0.625, 0.375, 0.1996], ["Si", 0.875, 0.125, 0.1996], ["Si", 0.625, 0.875, 0.1996], ["Si", 0.875, 0.625, 0.1996], ["Si", 0.0, 0.25, 0.1597], ["Si", 0.25, 0.0, 0.1597], ["Si", 0.0, 0.75, 0.1597], ["Si", 0.25, 0.5, 0.1597], ["Si", 0.5, 0.25, 0.1597], ["Si", 0.75, 0.0, 0.1597], ["Si", 0.5, 0.75, 0.1597], ["Si", 0.75, 0.5, 0.1597], ["Si", 0.125, 0.125, 0.1197], ["Si", 0.375, 0.375, 0.1197], ["Si", 0.125, 0.625, 0.1197], ["Si", 0.375, 0.875, 0.1197], ["Si", 0.625, 0.125, 0.1197], ["Si", 0.875, 0.375, 0.1197], ["Si", 0.625, 0.625, 0.1197], ["Si", 0.875, 0.875, 0.1197], ["Si", 0.0001, 0.0039, 0.079], ["Si", 0.2536, 0.2435, 0.0802], ["Si", 0.0044, 0.4947, 0.079], ["Si", 0.2498, 0.7501, 0.0781], ["Si", 0.5017, 0.0, 0.0795], ["Si", 0.7531, 0.2487, 0.078], ["Si", 0.5033, 0.5012, 0.0781], ["Si", 0.7484, 0.7475, 0.0811], ["Si", 0.1277, 0.3611, 0.0396], ["Si", 0.3747, 0.1199, 0.0393], ["Si", 0.1311, 0.8873, 0.0393], ["Si", 0.3781, 0.6258, 0.0367], ["Si", 0.6328, 0.3764, 0.0378], ["Si", 0.8789, 0.1261, 0.0362], ["Si", 0.6266, 0.8704, 0.0405], ["Si", 0.8753, 0.624, 0.0425], ["Si", 0.0193, 0.2314, 0.9925], ["Si", 0.263, 0.9827, 0.9861], ["Si", 0.9822, 0.7695, 0.0054], ["Si", 0.2805, 0.4609, 0.003], ["Si", 0.4902, 0.261, 0.0003], ["Si", 0.7744, 0.9689, 0.0009], ["Si", 0.477, 0.7824, 0.9978], ["Si", 0.7463, 0.5196, 0.9971], ["O", 0.4891, 0.7517, 0.6948], ["O", 0.3248, 0.5178, 0.7864], ["O", 0.3935, 0.0578, 0.5835], ["Ge", 0.0013, 0.5099, 0.4876], ["O", 0.184, 0.725, 0.8112], ["B", 0.3677, 0.7217, 0.7014], ["O", 0.7341, 0.7527, 0.7259], ["Ge", 0.8832, 0.2102, 0.6532], ["O", 0.9381, 0.9408, 0.7138], ["O", 0.145, 0.0234, 0.4914], ["Ge", 0.7974, 0.2434, 0.8612], ["O", 0.6167, 0.624, 0.3949], ["Ge", 0.9522, 0.6033, 0.7549], ["O", 0.885, 0.4194, 0.5078], ["O", 0.5326, 0.0312, 0.9006], ["O", 0.7509, 0.7279, 0.4458], ["O", 0.9825, 0.7905, 0.6507], ["B", 0.386, 0.8697, 0.4479], ["O", 0.4072, 0.2208, 0.8567], ["O", 0.3244, 0.4659, 0.8715], ["O", 0.7028, 0.0058, 0.961], ["O", 0.1797, 0.9108, 0.9502], ["O", 0.8473, 0.8986, 0.8758], ["O", 0.6438, 0.6208, 0.9824], ["Ge", 0.2754, 0.3117, 0.8656], ["Ge", 0.4544, 0.5597, 0.8645], ["B", 0.6334, 0.1001, 0.7192], ["B", 0.9888, 0.4268, 0.6108], ["Ge", 0.2813, 0.7238, 0.6222], ["B", 0.2565, 0.971, 0.6475], ["O", 0.4232, 0.7149, 0.8522], ["O", 0.5474, 0.1214, 0.6277], ["Ge", 0.5764, 0.3404, 0.5371], ["Ge", 0.4803, 0.482, 0.7806], ["O", 0.7361, 0.35, 0.7587], ["O", 0.398, 0.6123, 0.5156], ["O", 0.1135, 0.1192, 0.4083], ["Ge", 0.8221, 0.2791, 0.4928], ["B", 0.1198, 0.8269, 0.8022], ["O", 0.4796, 0.239, 0.5605], ["O", 0.6211, 0.1242, 0.4142], ["O", 0.0857, 0.8068, 0.8963], ["O", 0.0336, 0.0667, 0.8992], ["O", 0.7411, 0.7435, 0.9119], ["O", 0.8974, 0.4994, 0.7167], ["O", 0.2879, 0.6893, 0.6722], ["Ge", 0.0033, 0.9286, 0.8766], ["O", 0.2566, 0.8814, 0.6193], ["O", 0.6832, 0.9929, 0.7043], ["O", 0.7133, 0.2588, 0.5301], ["Ge", 0.4188, 0.5526, 0.5623], ["Ge", 0.996, 0.9775, 0.769], ["O", 0.8016, 0.4883, 0.9535], ["B", 0.1744, 0.8157, 0.9247], ["Ge", 0.9848, 0.0128, 0.4862], ["B", 0.706, 0.6613, 0.4773], ["O", 0.5061, 0.7764, 0.9503], ["O", 0.0462, 0.4357, 0.5751], ["O", 0.9288, 0.1605, 0.4953], ["O", 0.5504, 0.5103, 0.8262], ["B", 0.548, 0.4695, 0.4661], ["O", 0.1518, 0.6617, 0.5994], ["Ge", 0.6325, 0.1117, 0.9304], ["Ge", 0.1811, 0.1083, 0.922], ["O", 0.1117, 0.5811, 0.7422], ["B", 0.42, 0.1321, 0.5524], ["O", 0.3895, 0.3668, 0.9897], ["O", 0.197, 0.2659, 0.9077], ["O", 0.381, 0.1012, 0.5151], ["O", 0.6626, 0.8226, 0.851], ["O", 0.064, 0.1199, 0.7716], ["Ge", 0.7829, 0.9033, 0.7318], ["Ge", 0.2402, 0.153, 0.4972], ["O", 0.5989, 0.1871, 0.693], ["O", 0.9727, 0.3129, 0.6271], ["O", 0.5512, 0.8034, 0.779], ["O", 0.9957, 0.6661, 0.499], ["O", 0.7424, 0.6978, 0.514], ["O", 0.0285, 0.523, 0.9075], ["Ge", 0.9136, 0.4218, 0.9238], ["O", 0.4809, 0.4664, 0.4324], ["Ge", 0.1724, 0.3938, 0.5468], ["B", 0.366, 0.6803, 0.4843], ["O", 0.9847, 0.3601, 0.7753], ["O", 0.5231, 0.3732, 0.4901], ["Ge", 0.1282, 0.5983, 0.9393], ["O", 0.1584, 0.987, 0.6726], ["Ge", 0.6147, 0.6711, 0.9337], ["O", 0.5622, 0.4778, 0.5644], ["O", 0.4604, 0.9666, 0.4401], ["O", 0.1722, 0.2969, 0.8258], ["Ge", 0.9972, 0.6796, 0.6132], ["Ge", 0.5191, 0.8234, 0.8287], ["B", 0.625, 0.1757, 0.6532], ["O", 0.0307, 0.6787, 0.971], ["O", 0.8994, 0.2277, 0.7044], ["O", 0.1006, 0.1247, 0.9725], ["O", 0.2118, 0.4851, 0.9617], ["O", 0.7571, 0.1716, 0.9048], ["O", 0.88, 0.8677, 0.9884], ["O", 0.546, 0.5537, 0.9068], ["O", 0.3552, 0.0475, 0.6518], ["O", 0.9282, 0.0591, 0.6406], ["O", 0.4479, 0.967, 0.8287], ["Ge", 0.0382, 0.2416, 0.8053], ["Ge", 0.2328, 0.6374, 0.7692], ["O", 0.769, 0.2899, 0.4442], ["O", 0.5621, 0.2215, 0.9601], ["Ge", 0.5779, 0.7175, 0.7369], ["O", 0.1168, 0.6584, 0.4068], ["O", 0.9535, 0.9617, 0.4382], ["O", 0.4096, 0.799, 0.4802], ["O", 0.2615, 0.0251, 0.882], ["B", 0.749, 0.8208, 0.8797], ["O", 0.2633, 0.2337, 0.4526], ["O", 0.0515, 0.9103, 0.8254], ["O", 0.1478, 0.4623, 0.5011], ["O", 0.305, 0.442, 0.5707], ["O", 0.8391, 0.9465, 0.7786], ["O", 0.1061, 0.8602, 0.7633], ["O", 0.9764, 0.485, 0.4378], ["O", 0.6268, 0.1119, 0.7589], ["O", 0.4882, 0.3237, 0.7739], ["O", 0.5602, 0.5595, 0.7437], ["O", 0.3724, 0.8878, 0.9975], ["Ge", 0.4102, 0.0625, 0.8685], ["O", 0.2993, 0.6278, 0.4546], ["O", 0.7313, 0.2238, 0.6379], ["O", 0.3315, 0.7249, 0.7399], ["O", 0.3138, 0.0883, 0.9556], ["O", 0.9014, 0.7318, 0.5761], ["O", 0.6665, 0.2405, 0.8317], ["Ge", 0.631, 0.2553, 0.7819], ["B", 0.433, 0.0762, 0.6214], ["Ge", 0.0058, 0.9422, 0.6653], ["O", 0.2927, 0.8392, 0.4217], ["O", 0.9164, 0.9092, 0.5181], ["O", 0.1795, 0.2369, 0.5368], ["O", 0.8508, 0.3858, 0.8782], ["O", 0.2413, 0.7084, 0.9292], ["O", 0.4103, 0.6704, 0.597], ["Ge", 0.8893, 0.7528, 0.5258], ["O", 0.9621, 0.3086, 0.9561], ["Ge", 0.8785, 0.3539, 0.7358], ["O", 0.9486, 0.5332, 0.6287], ["O", 0.9195, 0.1787, 0.8343], ["O", 0.6334, 0.5589, 0.4746]]}, "structure_after_r2scan": {"lattice_angstrom": [[10.88, 0.0, 0.0], [0.0, 10.88, 0.0], [0.0, 0.0, 34.069]], "sites_fractional": [["Si", 0.0153, 0.0159, 0.3968], ["Si", 0.2233, 0.2241, 0.4043], ["Si", 0.0386, 0.5357, 0.3972], ["Si", 0.275, 0.6892, 0.4162], ["Si", 0.5218, 0.0291, 0.3997], ["Si", 0.7252, 0.2341, 0.4015], ["Si", 0.524, 0.5117, 0.3874], ["Si", 0.7237, 0.7275, 0.3977], ["Si", 0.1315, 0.3763, 0.3622], ["Si", 0.3729, 0.13, 0.3624], ["Si", 0.1192, 0.8806, 0.3559], ["Si", 0.3704, 0.6242, 0.3577], ["Si", 0.6334, 0.3649, 0.3549], ["Si", 0.8716, 0.1294, 0.3608], ["Si", 0.6257, 0.8825, 0.3612], ["Si", 0.8803, 0.6294, 0.3612], ["Si", 0.0008, 0.2535, 0.321], ["Si", 0.2537, 0.0016, 0.3202], ["Si", 0.9995, 0.7505, 0.3189], ["Si", 0.2489, 0.4969, 0.319], ["Si", 0.4961, 0.247, 0.3187], ["Si", 0.7515, 0.0016, 0.3198], ["Si", 0.5002, 0.7549, 0.3204], ["Si", 0.7573, 0.5017, 0.3193], ["Si", 0.125, 0.125, 0.2794], ["Si", 0.375, 0.375, 0.2794], ["Si", 0.125, 0.625, 0.2794], ["Si", 0.375, 0.875, 0.2794], ["Si", 0.625, 0.125, 0.2794], ["Si", 0.875, 0.375, 0.2794], ["Si", 0.625, 0.625, 0.2794], ["Si", 0.875, 0.875, 0.2794], ["Si", 0.0, 0.0, 0.2395], ["Si", 0.25, 0.25, 0.2395], ["Si", 0.0, 0.5, 0.2395], ["Si", 0.25, 0.75, 0.2395], ["Si", 0.5, 0.0, 0.2395], ["Si", 0.75, 0.25, 0.2395], ["Si", 0.5, 0.5, 0.2395], ["Si", 0.75, 0.75, 0.2395], ["Si", 0.125, 0.375, 0.1996], ["Si", 0.375, 0.125, 0.1996], ["Si", 0.125, 0.875, 0.1996], ["Si", 0.375, 0.625, 0.1996], ["Si", 0.625, 0.375, 0.1996], ["Si", 0.875, 0.125, 0.1996], ["Si", 0.625, 0.875, 0.1996], ["Si", 0.875, 0.625, 0.1996], ["Si", 0.0, 0.25, 0.1597], ["Si", 0.25, 0.0, 0.1597], ["Si", 0.0, 0.75, 0.1597], ["Si", 0.25, 0.5, 0.1597], ["Si", 0.5, 0.25, 0.1597], ["Si", 0.75, 0.0, 0.1597], ["Si", 0.5, 0.75, 0.1597], ["Si", 0.75, 0.5, 0.1597], ["Si", 0.125, 0.125, 0.1197], ["Si", 0.375, 0.375, 0.1197], ["Si", 0.125, 0.625, 0.1197], ["Si", 0.375, 0.875, 0.1197], ["Si", 0.625, 0.125, 0.1197], ["Si", 0.875, 0.375, 0.1197], ["Si", 0.625, 0.625, 0.1197], ["Si", 0.875, 0.875, 0.1197], ["Si", 0.9994, 0.0037, 0.0792], ["Si", 0.2529, 0.2442, 0.0806], ["Si", 0.0047, 0.494, 0.0796], ["Si", 0.2494, 0.7501, 0.0784], ["Si", 0.5018, 0.999, 0.08], ["Si", 0.7519, 0.2481, 0.0792], ["Si", 0.5027, 0.5018, 0.0785], ["Si", 0.7482, 0.7463, 0.0815], ["Si", 0.1255, 0.3611, 0.0399], ["Si", 0.3732, 0.1184, 0.0403], ["Si", 0.1289, 0.8853, 0.0395], ["Si", 0.3753, 0.6248, 0.0371], ["Si", 0.6312, 0.3737, 0.0392], ["Si", 0.8723, 0.1242, 0.0375], ["Si", 0.6238, 0.8676, 0.0412], ["Si", 0.8744, 0.6213, 0.0432], ["Si", 0.0073, 0.2351, 0.9959], ["Si", 0.2603, 0.9798, 0.9896], ["Si", 0.9789, 0.7679, 0.007], ["Si", 0.2778, 0.4606, 0.0037], ["Si", 0.4864, 0.2614, 0.0029], ["Si", 0.7708, 0.9652, 0.0023], ["Si", 0.4757, 0.7789, 0.9988], ["Si", 0.7423, 0.5168, 0.9996], ["O", 0.4692, 0.7672, 0.7025], ["O", 0.3073, 0.513, 0.7885], ["O", 0.3503, 0.1147, 0.5872], ["Ge", 0.9987, 0.5312, 0.4858], ["O", 0.1587, 0.7169, 0.8157], ["B", 0.3492, 0.7332, 0.7091], ["O", 0.716, 0.7611, 0.7288], ["Ge", 0.8619, 0.218, 0.6577], ["O", 0.924, 0.9275, 0.7122], ["O", 0.1374, 0.0436, 0.4926], ["Ge", 0.785, 0.2428, 0.8649], ["O", 0.6204, 0.6217, 0.395], ["Ge", 0.9356, 0.6121, 0.7538], ["O", 0.8868, 0.4364, 0.5067], ["O", 0.5195, 0.0331, 0.9041], ["O", 0.734, 0.7443, 0.4457], ["O", 0.9455, 0.8096, 0.641], ["B", 0.3899, 0.8777, 0.4492], ["O", 0.3913, 0.2233, 0.8605], ["O", 0.3127, 0.4681, 0.8758], ["O", 0.6974, 0.9985, 0.9619], ["O", 0.1724, 0.9128, 0.9514], ["O", 0.8271, 0.8976, 0.8762], ["O", 0.6351, 0.6166, 0.9869], ["Ge", 0.2611, 0.3146, 0.871], ["Ge", 0.4436, 0.5604, 0.8689], ["B", 0.6234, 0.1081, 0.7231], ["B", 0.9756, 0.4385, 0.6167], ["Ge", 0.2792, 0.7297, 0.6295], ["B", 0.2453, 0.9783, 0.6496], ["O", 0.4024, 0.7106, 0.8533], ["O", 0.5082, 0.1623, 0.6329], ["Ge", 0.5724, 0.361, 0.5369], ["Ge", 0.4649, 0.4847, 0.7843], ["O", 0.7269, 0.3573, 0.7664], ["O", 0.3783, 0.653, 0.5268], ["O", 0.1159, 0.1203, 0.409], ["Ge", 0.8206, 0.2996, 0.4895], ["B", 0.0996, 0.8207, 0.8065], ["O", 0.4981, 0.2462, 0.5619], ["O", 0.6239, 0.1303, 0.4146], ["O", 0.0677, 0.8066, 0.9001], ["O", 0.0161, 0.0692, 0.9016], ["O", 0.7462, 0.7351, 0.9166], ["O", 0.8797, 0.499, 0.7192], ["O", 0.2697, 0.7003, 0.68], ["Ge", 0.9818, 0.9283, 0.8831], ["O", 0.2894, 0.8886, 0.625], ["O", 0.6757, 0.0045, 0.7069], ["O", 0.7094, 0.2866, 0.526], ["Ge", 0.4114, 0.5616, 0.5669], ["Ge", 0.9852, 0.9816, 0.781], ["O", 0.7863, 0.4965, 0.9531], ["B", 0.1632, 0.8165, 0.9268], ["Ge", 0.9788, 0.0266, 0.4852], ["B", 0.6869, 0.6819, 0.4775], ["O", 0.507, 0.7712, 0.9513], ["O", 0.0455, 0.4398, 0.5835], ["O", 0.9162, 0.1725, 0.4915], ["O", 0.5357, 0.5104, 0.8294], ["B", 0.532, 0.486, 0.4666], ["O", 0.1489, 0.6783, 0.6047], ["Ge", 0.624, 0.1083, 0.9338], ["Ge", 0.1643, 0.1084, 0.9269], ["O", 0.0963, 0.5803, 0.745], ["B", 0.404, 0.1685, 0.555], ["O", 0.3871, 0.3668, 0.9905], ["O", 0.1779, 0.2667, 0.9114], ["O", 0.3644, 0.1435, 0.5176], ["O", 0.6355, 0.8091, 0.8619], ["O", 0.0605, 0.1196, 0.7785], ["Ge", 0.7759, 0.9091, 0.7325], ["Ge", 0.2244, 0.1793, 0.4961], ["O", 0.581, 0.1953, 0.6982], ["O", 0.9467, 0.3293, 0.634], ["O", 0.5475, 0.8099, 0.7859], ["O", 0.9667, 0.688, 0.4849], ["O", 0.7274, 0.7193, 0.5138], ["O", 0.022, 0.5215, 0.9092], ["Ge", 0.9038, 0.426, 0.9263], ["O", 0.487, 0.4605, 0.4305], ["Ge", 0.1604, 0.4175, 0.5494], ["B", 0.3663, 0.6994, 0.4903], ["O", 0.978, 0.36, 0.7776], ["O", 0.4963, 0.4021, 0.4941], ["Ge", 0.1238, 0.5969, 0.9406], ["O", 0.1399, 0.9674, 0.6713], ["Ge", 0.6165, 0.6631, 0.9374], ["O", 0.5579, 0.4936, 0.5666], ["O", 0.4642, 0.974, 0.4407], ["O", 0.1578, 0.3082, 0.8306], ["Ge", 0.9893, 0.6876, 0.6107], ["Ge", 0.502, 0.8248, 0.8349], ["B", 0.5993, 0.1919, 0.6579], ["O", 0.0274, 0.6763, 0.9726], ["O", 0.8748, 0.229, 0.7091], ["O", 0.0794, 0.1263, 0.9737], ["O", 0.2125, 0.4858, 0.9616], ["O", 0.7492, 0.1659, 0.9075], ["O", 0.8781, 0.8665, 0.989], ["O", 0.5434, 0.5514, 0.9088], ["O", 0.3157, 0.0811, 0.6542], ["O", 0.9196, 0.075, 0.6427], ["O", 0.4303, 0.9672, 0.8339], ["Ge", 0.0279, 0.2467, 0.8099], ["Ge", 0.2149, 0.6343, 0.7736], ["O", 0.7637, 0.3108, 0.4414], ["O", 0.5577, 0.2215, 0.9623], ["Ge", 0.563, 0.7265, 0.743], ["O", 0.132, 0.6488, 0.4106], ["O", 0.9548, 0.9658, 0.4381], ["O", 0.4062, 0.8182, 0.4841], ["O", 0.2443, 0.03, 0.8855], ["B", 0.7362, 0.8145, 0.8854], ["O", 0.2558, 0.2521, 0.4508], ["O", 0.0314, 0.9065, 0.8302], ["O", 0.1367, 0.5218, 0.5113], ["O", 0.3046, 0.4406, 0.5702], ["O", 0.8271, 0.9561, 0.7796], ["O", 0.0861, 0.8601, 0.7683], ["O", 0.0005, 0.4703, 0.4387], ["O", 0.6195, 0.1173, 0.763], ["O", 0.4775, 0.3273, 0.7761], ["O", 0.5423, 0.5682, 0.7479], ["O", 0.3728, 0.8851, 0.9961], ["Ge", 0.3944, 0.0656, 0.8735], ["O", 0.3187, 0.6334, 0.4592], ["O", 0.7101, 0.2239, 0.6417], ["O", 0.3146, 0.7313, 0.7479], ["O", 0.2996, 0.0918, 0.959], ["O", 0.9164, 0.7092, 0.5663], ["O", 0.6507, 0.2404, 0.8366], ["Ge", 0.6186, 0.2593, 0.7869], ["B", 0.3936, 0.12, 0.6252], ["Ge", 0.9837, 0.9453, 0.6646], ["O", 0.3036, 0.8372, 0.4222], ["O", 0.9123, 0.9239, 0.5184], ["O", 0.1455, 0.2706, 0.53], ["O", 0.8436, 0.3839, 0.8805], ["O", 0.2322, 0.7105, 0.9287], ["O", 0.4044, 0.6553, 0.6085], ["Ge", 0.8804, 0.7665, 0.5204], ["O", 0.9447, 0.3195, 0.9616], ["Ge", 0.8646, 0.3562, 0.7408], ["O", 0.9375, 0.5497, 0.6318], ["O", 0.9028, 0.1798, 0.8352], ["O", 0.6055, 0.5854, 0.4761]]}, "definitions": "The barrier for holes is the channel's valence edge less the insulator's, and that for electrons is the insulator's conduction edge less the channel's. By our own rule, the glass's valence edge passes over one filled level for every 20 anions, which in oxides usually puts it 0.2 to 0.7 eV under the highest, and with nitrogen can put it further. Its conduction edge passes over up to as many empty levels that are spread over fewer than ten atoms.", "notes_on_the_results": {"why_null": "Most of this design's stacks have no gap, so charge can cross their interfaces and pin the line-up. The mean barriers are left null, as are those of each stack with no gap."}, "run_times": ["r²SCAN and HSE06 on the channel's crystal in our DFT code (8 atoms): 26 s on 16 vCPUs (Intel Xeon).", "melt, quench and vibrations of the glass with PET-MAD, 6 runs (114 atoms): 2,451 to 2,650 s each on 4 vCPUs (AMD EPYC).", "r²SCAN relaxation of the glass in our DFT code, 6 runs (114 atoms): 265 to 439 s each on 16 vCPUs (AMD EPYC, Intel Xeon).", "levels of the glass in our DFT code, once with HSE06 and twice with dielectric-dependent PBE0, 6 runs (114 atoms): 340 to 924 s each on 16 vCPUs (AMD EPYC, Intel Xeon).", "melt and quench of the insulator on the channel with PET-MAD, 10 runs (235 atoms): 533 to 1,844 s each on 16 vCPUs (AMD EPYC, Intel Xeon).", "r²SCAN relaxation of the stack in our DFT code, 10 runs (235 atoms): 141 to 675 s each on 16 vCPUs (AMD EPYC, Intel Xeon)."]}